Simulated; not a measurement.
{"step": "RhH(PF3)3* → Rh(PF3)3* + H*", "face": "RhAl(110)", "about": "Part of a network of reactions for the thermal atomic layer deposition of RhAl on itself. The slab was cut from the crystal at rev-vdW-DF2's lattice (a = 2.990 Å), and is 6.4 Å thick, with its lowest 50% of atoms held and Al and Rh outermost. In rev-vdW-DF2 it had the lowest surface energy of 8 endings of 5 low-index faces that aren't polar, each in its smallest cell, at chemical potentials midway between those of the film's equilibria with its two neighbouring solids. In rev-vdW-DF2's tests of this slab with Cl, CO and an adatom, a finer k-mesh than the energies' moved an energy of adsorption by up to 0.04 eV (2.3%), a wider cell (where the site was the same) by 0.009 eV (0.5%), and more held layers by 0.06 eV (3.7%), where the percentages are of those energies' mean size.", "method": "Plane-wave PAW DFT in our DFT code. rev-vdW-DF2 made the structures and vibrations, from starts that learned potentials proposed, and r²SCAN+rVV10, optB88-vdW and RPBE are single points on those structures. optB88-vdW is close kin to rev-vdW-DF2, so their agreement shows little, and RPBE has no dispersion, so it binds large fragments too weakly. A star marks what is adsorbed. Each fragment is alone in its cell on a clean face, where a film that grows is crowded and rough. Energies are electronic, with no zero-point energy unless they say so. The slab is Al56Rh56, with its lowest 56 atoms held, in a cell of 1.77 nm² by 25 Å, with a dipole correction. Its k-mesh is 2×2 shifted for structures and 2×2 shifted for energies, which are extrapolated from a Gaussian smearing of 0.2 eV. Each energy had a search for lower electronic states. rev-vdW-DF2's also tested for a magnet, and the other methods have spin only where it found one. Wavenumbers are with the slab held still, so by the reduced mass the stretch of a bond to one of its atoms is too low, by up to about half where that atom is much the lighter. Reactants and products are each at their lowest found, and apart, from runs that aren't among those timed here. Atoms count as bonded within 1.22 times the sum of their covalent radii plus 0.1 Å, and hollows of different stacking aren't told apart.", "search": "The learned potential PET-MAD began 18 scans and 40 guesses with the bonds half made, and refined the lowest, which it also tried at 24 other places. Another learned potential climbed from 32 copies of the lowest tops. DFT tried 3 of the lowest paths, and a lower one may exist. Moves between sites and conformers are taken to be faster than the step. One calculator jumped between all these structures, which is the likely cause of any warning on its trajectory's energy.", "known_errors": ["Against 15 barriers of small molecules on Ru, Rh, Ir and NiAl, derived from measurements (three are those of functionals that match molecular beams, one of them RPBE), the mean absolute error was 0.41 eV (46% of the mean size) in rev-vdW-DF2, 0.50 (55%) in r²SCAN+rVV10, 0.35 (39%) in optB88-vdW and 0.16 (18%) in RPBE. On average rev-vdW-DF2 put the 7 from the gas 0.56 eV (77%) too low, the 5 splittings on the surface 0.29 eV (31%) too low and the 3 recombinations 0.28 eV (22%) too high. In rev-vdW-DF2, 29 differences between them of over 0.2 eV (0.87 on average) were 58% off, and 86% had the right sign. So rev-vdW-DF2 missed our pass mark (0.2 eV and 25%, with differences under 50% off and 85% right in sign). RPBE met it. Trends between faces are barely tested. No measured case had a halogen, a precursor or a large ligand, or was on Mo or a silicide.", "In all 26 whole reactions that were checked against tabulated enthalpies (of metal halides, carbonyls and RuO₄), all four methods put the way from the gaseous precursor to the film too far uphill, by a mean 1.6 to 1.9 eV a molecule (47% to 57% of the mean size). Their spread doesn't show this error, and how it's shared among the steps is unknown.", "A random 162 steps were searched again on PET-MAD alone, about three times as hard and from another seed. In rev-vdW-DF2 its top was over 0.1 eV lower (about 14% of a typical barrier) in 24, and that much higher in 11. Only 10 of the lower ones were converged saddles that lead to the products, and those were at most 0.5 eV lower.", "As a test of the program alone, VASP made r²SCAN+rVV10 single points on the same structures for 1099 steps of smaller fragments without spin. Its barriers differed from our DFT code's by a mean 0.004 eV (0.6% of their mean size), and by at most 0.03."], "outcome": "The top is a saddle that was converged on DFT's forces, with a negative curvature along its mode. DFT relaxations from its two sides gave the structures before and after it. Those could stop at 0.05 eV/Å, so either may be a shelf and no true minimum.", "top_above_the_reactants_eV": {"rev-vdW-DF2": 0.11, "r²SCAN+rVV10": 0.1, "optB88-vdW": 0.1, "RPBE": 0.1, "range": "0.01 eV, 10% of their mean size (0.01 eV without RPBE)"}, "reaction_energy_eV": {"rev-vdW-DF2": -0.17, "r²SCAN+rVV10": -0.22, "optB88-vdW": -0.18, "RPBE": -0.25, "range": "0.08 eV, 39% of their mean size (0.05 eV without RPBE)", "signs": "agree"}, "rates": {"about": "By transition-state theory, at kT/h over the highest in free energy of the top and the two sides, with no tunnelling, diffusion or count of equivalent paths. Where two fragments meet, a constant is per site, and is to be multiplied by both coverages. The adsorbate's atoms vibrate harmonically on a rigid slab, with imaginary modes and those under 50 cm⁻¹ raised to that, which understates the entropy of what is loosely bound.", "°C": [200, 300, 400], "forward": {"rev-vdW-DF2_zero_point_change_to_the_top_eV": -0.03, "rev-vdW-DF2_prefactor_over_the_top_at_300_°C_per_s": "1.1e+13", "log10_rate_constant_per_s": {"rev-vdW-DF2": [12.2, 12.4, 12.6], "r²SCAN+rVV10": [12.3, 12.5, 12.6], "optB88-vdW": [12.3, 12.4, 12.6], "RPBE": [12.3, 12.5, 12.6], "range": [0.1, 0.1, 0.0], "range_without_RPBE": [0.1, 0.1, 0.0]}}, "backward": {"rev-vdW-DF2_zero_point_change_to_the_top_eV": -0.02, "rev-vdW-DF2_prefactor_over_the_top_at_300_°C_per_s": "7.7e+12", "log10_rate_constant_per_s": {"rev-vdW-DF2": [10.1, 10.6, 11.0], "r²SCAN+rVV10": [9.6, 10.3, 10.7], "optB88-vdW": [10.0, 10.6, 11.0], "RPBE": [9.2, 9.9, 10.4], "range": [0.9, 0.7, 0.6], "range_without_RPBE": [0.5, 0.3, 0.3]}}}, "in_rev-vdW-DF2": {"apart": {"RhH(PF3)3*": "Rh to 2 Al and 2 Rh; P to 1 Rh; H to 1 Rh", "Rh(PF3)3*": "Rh to 2 Al and 2 Rh", "H*": "H to 1 Al and 2 Rh"}, "along_the_path": {"before": {"eV_against_the_top_on_the_structures_mesh": -0.11, "parting_Rh1–H14_Å": 1.84, "bonded": "Rh to 2 Al and 2 Rh; P to 1 Rh; H to 1 Rh"}, "top": {"eV_against_the_top_on_the_structures_mesh": 0.0, "parting_Rh1–H14_Å": 2.45, "bonded": "Rh to 2 Al and 2 Rh; P to 1 Rh; H to 1 Rh"}, "after": {"eV_against_the_top_on_the_structures_mesh": -0.07, "parting_Rh1–H14_Å": 3.25, "bonded": "Rh to 2 Al and 2 Rh; P to 1 Rh; H to 1 Rh"}}, "at_the_top": {"bonds_to_the_slab_Å": {"Rh1–Al(s)": [2.54, 2.54], "Rh1–Rh(s)": [2.91, 2.98], "P3–Rh(s)": [2.54], "H14–Rh(s)": [1.62]}, "own_bonds_Å": {"Rh1–P3": 2.27, "F2–P3": 1.62, "P3–F4": 1.62, "P3–F5": 1.61, "Rh1–P7": 2.24, "F6–P7": 1.58, "P7–F8": 1.59, "P7–F9": 1.58, "Rh1–P11": 2.24, "F10–P11": 1.58, "P11–F12": 1.58, "P11–F13": 1.59}, "bader_charge_e": -1.04, "bader_charges_e": {"Rh1": -0.73, "F2": -0.79, "P3": 2.24, "F4": -0.82, "F5": -0.82, "F6": -0.78, "P7": 2.39, "F8": -0.81, "F9": -0.8, "F10": -0.8, "P11": 2.39, "F12": -0.78, "F13": -0.81}, "work_function_eV": {"clean": 5.02, "with_it": 5.36}, "d_band_centre_of_the_bonded_atoms_when_clean_eV": -1.62, "largest_move_of_a_slab_atom_Å": 0.12, "wavenumbers_cm-1": "388i 27 33 34 36 38 48 57 64 74 85 105 122 166 174 184 186 197 201 240 244 278 300 332 345 347 357 404 422 471 478 491 680 716 737 778 799 803 810 814 853 1812", "structure_Å": "Rh1 0.00 0.00 1.96; F2 1.15 -1.68 4.10; P3 1.27 -1.80 2.48; F4 0.86 -3.36 2.57; F5 2.88 -1.89 2.60; F6 -1.66 -0.26 4.78; P7 -1.76 -0.54 3.23; F8 -3.18 0.15 3.00; F9 -2.27 -2.04 3.33; F10 2.68 1.45 3.32; P11 1.10 1.48 3.23; F12 0.82 1.47 4.78; F13 0.92 3.04 3.01; H14 -1.39 1.97 1.48; Al(s) 1.24 0.92 -0.06; Al(s) -1.28 -0.86 -0.06; Rh(s) 1.21 -1.71 -0.06; Rh(s) -1.23 1.75 -0.12"}}, "notes": ["Whatever has over nine atoms other than H is in a wider cell than the rest. Each energy is taken against its own cell's clean slab."], "run_times": ["a search for a fragment's poses with the learned potential PET-MAD (126 atoms): 968 s on 16 vCPUs (AMD EPYC).", "a search for a step's saddles with the learned potential PET-MAD (126 atoms): 1,408 s on 16 vCPUs (Intel Xeon).", "rev-vdW-DF2 search for a saddle and its ends in our DFT code, with the learned potential PET-MAD choosing the steps, 2 runs (126 atoms): 747 to 859 s each on 16 vCPUs (AMD EPYC, Intel Xeon).", "rev-vdW-DF2 relaxation of a slab in our DFT code (112 atoms): 67 s on 16 vCPUs (AMD EPYC).", "rev-vdW-DF2 single point on a slab in our DFT code, with a search for lower electronic states, 3 runs (112 to 126 atoms): 44 to 875 s each on 16 vCPUs (AMD EPYC, Intel Xeon).", "r²SCAN+rVV10 single point on a slab in our DFT code, with a search for lower electronic states, 2 runs (112 to 126 atoms): 164 to 207 s each on 16 vCPUs (AMD EPYC).", "optB88-vdW single point on a slab in our DFT code, with a search for lower electronic states, 2 runs (112 to 126 atoms): 58 to 101 s each on 16 vCPUs (AMD EPYC, Intel Xeon).", "RPBE single point on a slab in our DFT code, with a search for lower electronic states, 2 runs (112 to 126 atoms): 45 to 112 s each on 16 vCPUs (AMD EPYC, Intel Xeon).", "searches for saddles and their ends with a learned potential, and not DFT (126 atoms): 18 s on one shared H100.", "rev-vdW-DF2 force constants of an adsorbate by finite differences in our DFT code, 3 runs (126 atoms): 773 to 839 s each on 16 vCPUs (AMD EPYC, Intel Xeon)."]}